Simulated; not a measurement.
{"formula": "PbTaSe2", "space_group": "P-6m2", "property": "magnetic order and moments", "units": {"net spin moment": "μB per formula unit"}, "notes": ["The measured volume is a single paper's, mostly at room temperature, and other papers' can differ from it by 1 or 2%.", "A ground state's magnetic order is among collinear orders.", "A ground state's net spin moment is of the spins alone.", "A hybrid's magnetic order is among a few collinear orders from r²SCAN's search.", "The starting structure is a measured one from the Crystallography Open Database, with 4 atoms in the primitive cell.", "Each ground state has the lowest of a few collinear magnetic orders, which needn't be the real crystal's.", "A method without structure_from relaxed the crystal itself. Its time sums all of its runs on this crystal, with any search of magnetic orders. A method with structure_from starts from that ground state, whose runs its time leaves out, and so does one with relaxed_again_from, which then relaxes the crystal by its own method. Runs on elements and free atoms, which many crystals share, are mostly left out too. Machines differ, so like runs' times can differ severalfold. K-points are counted before symmetry."], "calculated": {"the local density approximation": [{"method": "LDA", "program": "our DFT code", "values": {"magnetic order": "none", "net spin moment": 0.0}, "volume_above_measured_percent": -3.5, "vCPU_hours": 0.074, "longest_run": "Our DFT code, LDA relaxation (4 atoms, 2,800 k-points, 6 steps): 25 s on 4 vCPUs (AMD EPYC)"}], "GGAs": [{"method": "AM05", "program": "VASP 6.6.1", "values": {"magnetic order": "none", "net spin moment": 0.0}, "volume_above_measured_percent": -0.7}, {"method": "BLYP", "program": "our DFT code", "values": {"magnetic order": "none", "net spin moment": 0.0}, "volume_above_measured_percent": 11.7, "vCPU_hours": 0.15, "longest_run": "Our DFT code, BLYP relaxation (4 atoms, 2,527 k-points, 5 steps): 20 s on 4 vCPUs (AMD EPYC)"}, {"method": "PBE", "program": "our DFT code", "values": {"magnetic order": "none", "net spin moment": 0.0}, "volume_above_measured_percent": 4.1, "vCPU_hours": 0.087, "longest_run": "Our DFT code, PBE relaxation (4 atoms, 2,527 k-points, 5 steps): 22 s on 4 vCPUs (AMD EPYC)"}, {"method": "PBEsol", "program": "our DFT code", "values": {"magnetic order": "none", "net spin moment": 0.0}, "volume_above_measured_percent": -1.1, "vCPU_hours": 0.08, "longest_run": "Our DFT code, PBEsol relaxation (4 atoms, 2,527 k-points, 4 steps): 18 s on 4 vCPUs (AMD EPYC)"}, {"method": "revPBE", "program": "our DFT code", "values": {"magnetic order": "none", "net spin moment": 0.0}, "volume_above_measured_percent": 6.5, "vCPU_hours": 0.16, "longest_run": "Our DFT code, revPBE relaxation (4 atoms, 2,527 k-points, 5 steps): 23 s on 4 vCPUs (AMD EPYC)"}, {"method": "RPBE", "program": "our DFT code", "values": {"magnetic order": "none", "net spin moment": 0.0}, "volume_above_measured_percent": 7.5, "vCPU_hours": 0.15, "longest_run": "Our DFT code, RPBE relaxation (4 atoms, 2,527 k-points, 5 steps): 23 s on 4 vCPUs (AMD EPYC)"}], "GGAs with dispersion forces": [{"method": "BEEF-vdW", "program": "VASP 6.6.1", "values": {"magnetic order": "none", "net spin moment": 0.0}, "volume_above_measured_percent": 5.8}, {"method": "optB86b-vdW", "program": "VASP 6.6.1", "values": {"magnetic order": "none", "net spin moment": 0.0}, "volume_above_measured_percent": 1.5}, {"method": "optB88-vdW", "program": "VASP 6.6.1", "values": {"magnetic order": "none", "net spin moment": 0.0}, "volume_above_measured_percent": 3.7}, {"method": "PBE+D3", "program": "our DFT code", "values": {"magnetic order": "none", "net spin moment": 0.0}, "volume_above_measured_percent": -0.6, "vCPU_hours": 0.081, "longest_run": "Our DFT code, PBE+D3 relaxation (4 atoms, 2,527 k-points, 4 steps): 18 s on 4 vCPUs (AMD EPYC)"}, {"method": "rev-vdW-DF2", "program": "VASP 6.6.1", "values": {"magnetic order": "none", "net spin moment": 0.0}, "volume_above_measured_percent": 1.8}, {"method": "revPBE+D3", "program": "our DFT code", "values": {"magnetic order": "none", "net spin moment": 0.0}, "volume_above_measured_percent": -2.3, "vCPU_hours": 0.092, "longest_run": "Our DFT code, revPBE+D3 relaxation (4 atoms, 2,800 k-points, 6 steps): 24 s on 4 vCPUs (AMD EPYC)"}, {"method": "rVV10", "program": "VASP 6.6.1", "values": {"magnetic order": "none", "net spin moment": 0.0}, "volume_above_measured_percent": 6.3}, {"method": "vdW-DF-cx", "program": "VASP 6.6.1", "values": {"magnetic order": "none", "net spin moment": 0.0}, "volume_above_measured_percent": -0.3}, {"method": "vdW-DF2", "program": "VASP 6.6.1", "values": {"magnetic order": "none", "net spin moment": 0.0}, "volume_above_measured_percent": 14.5}, {"method": "vdW-DF3-opt2", "program": "VASP 6.6.1", "values": {"magnetic order": "none", "net spin moment": 0.0}, "volume_above_measured_percent": 1.3}], "meta-GGAs": [{"method": "LAK", "program": "VASP 6.6.1", "values": {"magnetic order": "none", "net spin moment": 0.0}, "volume_above_measured_percent": 8.4}, {"method": "MS2", "program": "VASP 6.6.1", "values": {"magnetic order": "none", "net spin moment": 0.0}, "volume_above_measured_percent": -0.2}, {"method": "OFR2", "program": "VASP 6.6.1", "values": {"magnetic order": "none", "net spin moment": 0.0}, "volume_above_measured_percent": -0.7}, {"method": "revTPSS", "program": "VASP 6.6.1", "values": {"magnetic order": "none", "net spin moment": 0.0}, "volume_above_measured_percent": 0.1}, {"method": "r²SCAN", "program": "our DFT code", "values": {"magnetic order": "none", "net spin moment": 0.0}, "volume_above_measured_percent": 2.3, "vCPU_hours": 0.2, "longest_run": "Our DFT code, r²SCAN single point with density of states (4 atoms, 1,734 k-points): 22 s on 4 vCPUs (AMD EPYC)"}, {"method": "r²SCAN", "program": "VASP 6.6.1", "values": {"magnetic order": "none", "net spin moment": 0.0}, "volume_above_measured_percent": 2.3}, {"method": "r²SCAN+D3", "program": "our DFT code", "values": {"magnetic order": "none", "net spin moment": 0.0}, "volume_above_measured_percent": 0.3, "vCPU_hours": 0.16, "longest_run": "Our DFT code, r²SCAN+D3 relaxation (4 atoms, 2,527 k-points, 4 steps): 18 s on 16 vCPUs (AMD EPYC)"}, {"method": "r²SCAN+D4", "program": "our DFT code", "values": {"magnetic order": "none", "net spin moment": 0.0}, "volume_above_measured_percent": 1.2, "vCPU_hours": 0.11, "longest_run": "Our DFT code, r²SCAN+D4 single point with band energies (4 atoms, 720 k-points, bands at 184 k-points): 16 s on 4 vCPUs (AMD EPYC)"}, {"method": "r²SCAN+rVV10", "program": "our DFT code", "values": {"magnetic order": "none", "net spin moment": 0.0}, "volume_above_measured_percent": 0.5, "vCPU_hours": 0.14, "longest_run": "Our DFT code, r²SCAN+rVV10 single point with density of states (4 atoms, 1,734 k-points): 16 s on 4 vCPUs (AMD EPYC)"}, {"method": "SCAN", "program": "VASP 6.6.1", "values": {"magnetic order": "none", "net spin moment": 0.0}, "volume_above_measured_percent": 1.1}], "hybrid functionals": [{"method": "B3LYP", "program": "our DFT code", "qualified_as": {"magnetic order": "with moments that are too faint to trust"}, "values": {"magnetic order": "ferromagnetic", "net spin moment": 0.19}, "volume_above_measured_percent": 7.3, "vCPU_hours": 4.1, "longest_run": "Our DFT code, B3LYP relaxation (4 atoms, 324 k-points, spin-polarised, 6 steps): 5.9 min on 16 vCPUs (AMD EPYC)"}, {"method": "HSE06", "program": "our DFT code", "qualified_as": {"magnetic order": "with moments that are too faint to trust"}, "values": {"magnetic order": "ferromagnetic", "net spin moment": 0.19}, "volume_above_measured_percent": 1.2, "vCPU_hours": 3.4, "longest_run": "Our DFT code, HSE06 relaxation (4 atoms, 324 k-points, spin-polarised, 4 steps): 6.7 min on 16 vCPUs (Intel Xeon)"}, {"method": "HSE06+D3", "program": "our DFT code", "qualified_as": {"magnetic order": "with moments that are too faint to trust"}, "values": {"magnetic order": "ferromagnetic", "net spin moment": 0.19}, "volume_above_measured_percent": -4.2, "vCPU_hours": 4.8, "longest_run": "Our DFT code, HSE06+D3 relaxation (4 atoms, 324 k-points, spin-polarised, 6 steps): 9.8 min on 16 vCPUs (Intel Xeon)"}, {"method": "HSEsol", "program": "our DFT code", "qualified_as": {"magnetic order": "with moments that are too faint to trust"}, "values": {"magnetic order": "ferromagnetic", "net spin moment": 0.19}, "volume_above_measured_percent": -1.9, "vCPU_hours": 6.2, "longest_run": "Our DFT code, HSEsol relaxation (4 atoms, 324 k-points, spin-polarised, 6 steps): 8.8 min on 16 vCPUs (Intel Xeon)"}, {"method": "PBE0", "program": "our DFT code", "qualified_as": {"magnetic order": "with moments that are too faint to trust"}, "values": {"magnetic order": "ferromagnetic", "net spin moment": 0.19}, "volume_above_measured_percent": 1.0, "vCPU_hours": 3.0, "longest_run": "Our DFT code, PBE0 relaxation (4 atoms, 324 k-points, spin-polarised, 5 steps): 4.7 min on 16 vCPUs (AMD EPYC)"}, {"method": "r²SCAN0", "program": "our DFT code", "qualified_as": {"magnetic order": "with moments that are too faint to trust"}, "values": {"magnetic order": "ferromagnetic", "net spin moment": 0.19}, "volume_above_measured_percent": 0.4, "vCPU_hours": 3.8, "longest_run": "Our DFT code, r²SCAN0 relaxation (4 atoms, 324 k-points, spin-polarised, 5 steps): 5.0 min on 16 vCPUs (AMD EPYC)"}, {"method": "r²SCANh", "program": "our DFT code", "qualified_as": {"magnetic order": "with moments that are too faint to trust"}, "values": {"magnetic order": "ferromagnetic", "net spin moment": 0.19}, "volume_above_measured_percent": 1.5, "vCPU_hours": 2.5, "longest_run": "Our DFT code, r²SCANh relaxation (4 atoms, 324 k-points, spin-polarised, 4 steps): 2.6 min on 16 vCPUs (AMD EPYC)"}]}}